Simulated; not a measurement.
{"series": "Capture at the (+1/0) level of defects on a site of Ga in wurtzite GaN", "what_changes": "the atom that is put in", "about": "These values are gathered from the members' own records, and the series may have further members that aren't given here. A pair of members is compared in the methods that have both. The methods disagree on it if two put it in opposite orders, each by more than any stated margin, and it's otherwise too close to tell if one is within that margin. Signs are counted likewise. A percentage is null where the mean size is within the margin. Agreement between methods doesn't show that they're right.", "quantities": [{"quantity": "the level above the valence band, in eV", "methods_and_checks": ["DFT, in supercells of 120 to 224 sites, with the screened hybrid HSE06, r²SCAN with 1/ε∞ of exact exchange (DD-r²SCAN), the middle-range hybrid HISS and plain r²SCAN. Each has its own band edges and its own curves, along the line between the two charges' minima. A small v is a vacancy. HSE06's levels passed their lab check, missing 55 measured ones, mostly in Si, Ge and GaN, by 0.13 eV on average (10% of the gap), while HISS's and r²SCAN's failed it. HSE06's differences within a host missed by 0.14 eV, nearly their own mean size, its only three in oxides were about 0.4 eV too shallow, and no gate oxide or silicon nitride was checked."], "members": [{"member": "v_Ga", "note": "Its own record has further notes.", "DD-r²SCAN": 1.09, "HISS": 1.28}, {"member": "Li_Ga", "note": "Its own record has further notes. It's outside the gap in r²SCAN. The search for starts, in HSE06 or r²SCAN, met a state well under its own lowest Li_Ga(+1), at this charge or another, in which the host had rearranged further or another defect had formed. That state wasn't taken as a start.", "HISS": 0.41}, {"member": "B_Ga", "note": "Its own record has further notes. It's outside the gap in r²SCAN.", "DD-r²SCAN": 0.44, "HISS": 0.63, "r²SCAN": -0.4}, {"member": "N_Ga", "DD-r²SCAN": 2.08, "HISS": 2.21, "r²SCAN": 1.38}, {"member": "Na_Ga", "note": "Its own record has further notes."}, {"member": "K_Ga", "note": "Its own record has further notes.", "HISS": 1.15, "r²SCAN": 0.28}, {"member": "Ti_Ga", "note": "It's outside the gap in r²SCAN.", "DD-r²SCAN": 3.14, "HISS": 2.96, "r²SCAN": 2.66}, {"member": "Cr_Ga", "HISS": 2.0, "r²SCAN": 1.81}, {"member": "Mn_Ga", "DD-r²SCAN": 1.03, "HISS": 0.85, "r²SCAN": 0.81}, {"member": "Co_Ga", "HISS": 0.04, "r²SCAN": 0.14}, {"member": "Cu_Ga", "HISS": 0.46, "r²SCAN": 0.14}, {"member": "As_Ga", "note": "+1 is never the stable charge. Its own record has further notes.", "DD-r²SCAN": 2.68, "HISS": 2.79, "r²SCAN": 1.93}, {"member": "Sr_Ga", "note": "Its own record has further notes. It's outside the gap in r²SCAN.", "DD-r²SCAN": 0.56, "HISS": 0.65, "r²SCAN": -0.09}, {"member": "Nb_Ga", "note": "It's outside the gap in r²SCAN.", "DD-r²SCAN": 3.18, "HISS": 3.29, "r²SCAN": 2.51}, {"member": "Tc_Ga", "DD-r²SCAN": 2.63, "HISS": 2.59}, {"member": "Ru_Ga", "DD-r²SCAN": 2.57, "HISS": 2.59, "r²SCAN": 1.98}, {"member": "Rh_Ga", "DD-r²SCAN": 1.58, "HISS": 1.54, "r²SCAN": 1.08}, {"member": "Pd_Ga"}, {"member": "Ag_Ga", "DD-r²SCAN": 0.93, "HISS": 0.97, "r²SCAN": 0.29}, {"member": "Sb_Ga", "note": "Its own record has further notes.", "DD-r²SCAN": 2.99, "HISS": 3.13, "r²SCAN": 2.22}, {"member": "Re_Ga", "note": "It's outside the gap in r²SCAN.", "DD-r²SCAN": 3.12, "HISS": 3.19, "r²SCAN": 2.38}, {"member": "Os_Ga", "note": "It's outside the gap in r²SCAN.", "DD-r²SCAN": 3.05, "HISS": 3.16, "r²SCAN": 2.37}, {"member": "Ir_Ga", "DD-r²SCAN": 2.08, "r²SCAN": 1.48}, {"member": "Pt_Ga", "DD-r²SCAN": 1.14, "r²SCAN": 0.63}, {"member": "Au_Ga", "DD-r²SCAN": 1.08, "HISS": 1.11, "r²SCAN": 0.46}, {"member": "Hg_Ga", "note": "It's outside the gap in r²SCAN.", "DD-r²SCAN": 0.46, "r²SCAN": -0.03}, {"member": "Pb_Ga", "DD-r²SCAN": 2.9, "HISS": 3.21, "r²SCAN": 2.05}]}, {"quantity": "the mean of the two charges' relaxation energies, in eV", "methods_and_checks": ["DFT, in supercells of 120 to 224 sites, with the screened hybrid HSE06, r²SCAN with 1/ε∞ of exact exchange (DD-r²SCAN), the middle-range hybrid HISS and plain r²SCAN. Each has its own band edges and its own curves, along the line between the two charges' minima. A small v is a vacancy. These missed their lab check: 20 in HSE06, mostly in GaN, were too large by 0.17 eV on average (53% of their mean), as an offset and not a factor, though changes within a host were good to 28%."], "members": [{"member": "v_Ga", "note": "Its own record has further notes. In HSE06, DD-r²SCAN and HISS v_Ga(0) changes its electronic state on the way to the conduction band, probably as its remaining hole hops to the carrier's atom."}, {"member": "Li_Ga", "note": "Its own record has further notes. HSE06's, DD-r²SCAN's, HISS's and r²SCAN's rest on an extended curve.", "HISS": 0.79}, {"member": "B_Ga", "note": "Its own record has further notes. HSE06's, DD-r²SCAN's, HISS's and r²SCAN's rest on an extended curve.", "HISS": 1.62}, {"member": "N_Ga", "DD-r²SCAN": 0.68, "HISS": 0.74}, {"member": "Na_Ga", "note": "Its own record has further notes.", "r²SCAN": 0.27}, {"member": "K_Ga", "note": "Its own record has further notes. In HSE06, DD-r²SCAN, HISS and r²SCAN K_Ga(0) changes its electronic state on the way to the conduction band, probably as its remaining hole hops to the carrier's atom.", "HISS": 0.74}, {"member": "Ti_Ga", "note": "r²SCAN's rests on an extended curve.", "DD-r²SCAN": 0.73, "HISS": 0.81, "r²SCAN": 0.55}, {"member": "Cr_Ga", "DD-r²SCAN": 0.79, "HISS": 0.87, "r²SCAN": 0.65}, {"member": "Mn_Ga", "HISS": 0.67}, {"member": "Co_Ga", "DD-r²SCAN": 0.41, "HISS": 0.42}, {"member": "Cu_Ga", "r²SCAN": 0.3}, {"member": "As_Ga", "note": "+1 is never the stable charge. Its own record has further notes. r²SCAN's rests on an extended curve.", "DD-r²SCAN": 1.19, "HISS": 1.29, "r²SCAN": 1.03}, {"member": "Sr_Ga", "note": "Its own record has further notes. HSE06's and r²SCAN's rest on an extended curve.", "DD-r²SCAN": 0.62, "HISS": 0.73, "r²SCAN": 0.28}, {"member": "Nb_Ga", "note": "r²SCAN's rests on an extended curve."}, {"member": "Tc_Ga", "DD-r²SCAN": 0.51, "HISS": 0.57, "r²SCAN": 0.44}, {"member": "Ru_Ga", "DD-r²SCAN": 0.68, "r²SCAN": 0.57}, {"member": "Rh_Ga", "DD-r²SCAN": 0.62, "HISS": 0.68}, {"member": "Pd_Ga", "r²SCAN": 0.38}, {"member": "Ag_Ga", "HISS": 0.41, "r²SCAN": 0.32}, {"member": "Sb_Ga", "note": "Its own record has further notes. r²SCAN's rests on an extended curve.", "DD-r²SCAN": 1.08, "r²SCAN": 0.88}, {"member": "Re_Ga", "HISS": 0.57}, {"member": "Os_Ga", "note": "r²SCAN's rests on an extended curve.", "HISS": 0.71, "r²SCAN": 0.57}, {"member": "Ir_Ga", "HISS": 0.68, "r²SCAN": 0.57}, {"member": "Pt_Ga", "DD-r²SCAN": 0.57, "HISS": 0.62, "r²SCAN": 0.49}, {"member": "Au_Ga", "r²SCAN": 0.4}, {"member": "Hg_Ga", "note": "r²SCAN's rests on an extended curve.", "DD-r²SCAN": 0.44, "HISS": 0.57}, {"member": "Pb_Ga", "note": "HSE06's and r²SCAN's rest on an extended curve.", "HISS": 0.8, "r²SCAN": 0.59}]}, {"quantity": "the classical barrier to capturing an electron, in eV, where the level is in the gap and the curves give one under 2.5", "methods_and_checks": ["DFT, in supercells of 120 to 224 sites, with the screened hybrid HSE06, r²SCAN with 1/ε∞ of exact exchange (DD-r²SCAN), the middle-range hybrid HISS and plain r²SCAN. Each has its own band edges and its own curves, along the line between the two charges' minima. A small v is a vacancy. These missed their lab check: half of 16 in HSE06 were 0.12 to 2.3 eV where the measured activation energy is under 0.09, so a high one doesn't show that the real capture is slow."], "members": [{"member": "v_Ga", "note": "Its own record has further notes. HSE06's is 1.0 to 2.2, by whether the extension is straight or follows the carrier's eigenvalue, whose 1.0 is usually the nearer. In HSE06 v_Ga(0) changes its electronic state on the way to the conduction band, probably as its remaining hole hops to the carrier's atom."}, {"member": "Li_Ga", "note": "Its own record has further notes. HSE06's is not found, as the level stops moving. HISS's rests on an extended curve. In HSE06 the carrier moves to other atoms on the way to the conduction band, and the curves follow it."}, {"member": "B_Ga", "note": "Its own record has further notes. HSE06's is over 2.5."}, {"member": "N_Ga"}, {"member": "Na_Ga", "note": "Its own record has further notes. HSE06's is not found, as the level stops moving. HISS's rests on an extended curve. In HSE06 the carrier moves to other atoms on the way to the conduction band, and the curves follow it."}, {"member": "K_Ga", "note": "Its own record has further notes. HSE06's is 1.1 to 1.4, by whether the extension is straight or follows the carrier's eigenvalue, whose 1.1 is usually the nearer. HISS's rests on an extended curve. In HSE06 and HISS K_Ga(0) changes its electronic state on the way to the conduction band, probably as its remaining hole hops to the carrier's atom."}, {"member": "Ti_Ga", "DD-r²SCAN": 0.01, "HISS": 0.03}, {"member": "Cr_Ga", "note": "HSE06's and HISS's rest on an extended curve.", "r²SCAN": 0.0}, {"member": "Mn_Ga", "note": "HSE06's, DD-r²SCAN's, HISS's and r²SCAN's rest on an extended curve."}, {"member": "Co_Ga", "note": "HSE06's is over 2.5."}, {"member": "Cu_Ga", "note": "HSE06's is over 2.5."}, {"member": "As_Ga", "note": "+1 is never the stable charge. Its own record has further notes. HISS's rests on an extended curve.", "DD-r²SCAN": 0.0, "HISS": 0.0, "r²SCAN": 0.07}, {"member": "Sr_Ga", "note": "Its own record has further notes. HSE06's is 2.2 to over 2.5, by where the extension begins. DD-r²SCAN's and HISS's rest on an extended curve. In HSE06 the range of the electron's barrier includes an extension from a point at which two orbitals seem to mix, which tends to be too high."}, {"member": "Nb_Ga", "DD-r²SCAN": 0.01, "HISS": 0.0}, {"member": "Tc_Ga", "r²SCAN": 0.0}, {"member": "Ru_Ga", "note": "HSE06's, DD-r²SCAN's and HISS's rest on an extended curve.", "DD-r²SCAN": 0.08, "r²SCAN": 0.02}, {"member": "Rh_Ga", "note": "HSE06's, DD-r²SCAN's, HISS's and r²SCAN's rest on an extended curve."}, {"member": "Pd_Ga"}, {"member": "Ag_Ga", "note": "HSE06's is over 2.5. r²SCAN's rests on an extended curve."}, {"member": "Sb_Ga", "note": "Its own record has further notes.", "DD-r²SCAN": 0.0, "HISS": 0.0}, {"member": "Re_Ga", "DD-r²SCAN": 0.0, "HISS": 0.04}, {"member": "Os_Ga", "note": "HISS's rests on an extended curve.", "DD-r²SCAN": 0.0, "HISS": 0.02}, {"member": "Ir_Ga", "note": "HSE06's, DD-r²SCAN's and HISS's rest on an extended curve.", "r²SCAN": 0.07}, {"member": "Pt_Ga"}, {"member": "Au_Ga", "note": "HSE06's is over 2.5. r²SCAN's rests on an extended curve."}, {"member": "Hg_Ga", "note": "HSE06's is over 2.5."}, {"member": "Pb_Ga", "note": "HSE06's, DD-r²SCAN's, HISS's and r²SCAN's rest on an extended curve.", "DD-r²SCAN": 0.01, "HISS": 0.0, "r²SCAN": 0.03}]}, {"quantity": "the classical barrier to capturing a hole, in eV, where the level is in the gap and the curves give one under 2.5", "methods_and_checks": ["DFT, in supercells of 120 to 224 sites, with the screened hybrid HSE06, r²SCAN with 1/ε∞ of exact exchange (DD-r²SCAN), the middle-range hybrid HISS and plain r²SCAN. Each has its own band edges and its own curves, along the line between the two charges' minima. A small v is a vacancy. These missed their lab check: half of 16 in HSE06 were 0.12 to 2.3 eV where the measured activation energy is under 0.09, so a high one doesn't show that the real capture is slow."], "members": [{"member": "v_Ga", "note": "Its own record has further notes. HSE06's and DD-r²SCAN's rest on an extended curve.", "DD-r²SCAN": 0.07, "r²SCAN": 0.02}, {"member": "Li_Ga", "note": "Its own record has further notes. HSE06's, DD-r²SCAN's and HISS's rest on an extended curve.", "DD-r²SCAN": 0.03, "HISS": 0.04}, {"member": "B_Ga", "note": "Its own record has further notes. HSE06's, DD-r²SCAN's and HISS's rest on an extended curve."}, {"member": "N_Ga", "note": "HSE06's, DD-r²SCAN's, HISS's and r²SCAN's rest on an extended curve. In HISS the carrier moves to other atoms on the way to the valence band, and the curves follow it."}, {"member": "Na_Ga", "note": "Its own record has further notes. HSE06's and HISS's rest on an extended curve. In DD-r²SCAN the carrier moves to other atoms on the way to the valence band, and the curves follow it.", "DD-r²SCAN": 0.05, "HISS": 0.01, "r²SCAN": 0.03}, {"member": "K_Ga", "note": "Its own record has further notes. HSE06's and DD-r²SCAN's rest on an extended curve.", "DD-r²SCAN": 0.07, "HISS": 0.07, "r²SCAN": 0.01}, {"member": "Ti_Ga"}, {"member": "Cr_Ga"}, {"member": "Mn_Ga", "note": "HSE06's, DD-r²SCAN's, HISS's and r²SCAN's rest on an extended curve.", "HISS": 0.04, "r²SCAN": 0.04}, {"member": "Co_Ga", "DD-r²SCAN": 0.0, "HISS": 0.09, "r²SCAN": 0.03}, {"member": "Cu_Ga", "DD-r²SCAN": 0.02, "HISS": 0.0, "r²SCAN": 0.02}, {"member": "As_Ga", "note": "+1 is never the stable charge. Its own record has further notes. HSE06's, DD-r²SCAN's, HISS's and r²SCAN's rest on an extended curve."}, {"member": "Sr_Ga", "note": "Its own record has further notes. DD-r²SCAN's rests on an extended curve.", "DD-r²SCAN": 0.0, "HISS": 0.0}, {"member": "Nb_Ga", "note": "HSE06's, DD-r²SCAN's and HISS's rest on an extended curve."}, {"member": "Tc_Ga", "note": "HSE06's, DD-r²SCAN's, HISS's and r²SCAN's rest on an extended curve."}, {"member": "Ru_Ga"}, {"member": "Rh_Ga", "note": "HSE06's, DD-r²SCAN's, HISS's and r²SCAN's rest on an extended curve."}, {"member": "Pd_Ga", "note": "HSE06's, DD-r²SCAN's and r²SCAN's rest on an extended curve.", "DD-r²SCAN": 0.04, "HISS": 0.01, "r²SCAN": 0.01}, {"member": "Ag_Ga", "r²SCAN": 0.0}, {"member": "Sb_Ga", "note": "Its own record has further notes. HSE06's, DD-r²SCAN's and r²SCAN's rest on an extended curve."}, {"member": "Re_Ga", "note": "HSE06's is over 2.5."}, {"member": "Os_Ga"}, {"member": "Ir_Ga", "note": "HSE06's, DD-r²SCAN's, HISS's and r²SCAN's rest on an extended curve."}, {"member": "Pt_Ga", "note": "HSE06's, DD-r²SCAN's, HISS's and r²SCAN's rest on an extended curve.", "r²SCAN": 0.02}, {"member": "Au_Ga", "note": "r²SCAN's rests on an extended curve.", "r²SCAN": 0.0}, {"member": "Hg_Ga", "note": "DD-r²SCAN's rests on an extended curve.", "DD-r²SCAN": 0.01, "HISS": 0.0}, {"member": "Pb_Ga"}]}]}